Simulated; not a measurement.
{"step": "SiOC(CH3)(CHC(CH3)(O))* → acac* + Si*", "abbreviations": {"acac": "acetylacetonate, C5H7O2"}, "face": "Ru(10-15)", "about": "Part of a network of reactions for the thermal atomic layer deposition of Ru on itself. The slab was cut from the crystal at rev-vdW-DF2's lattice (a = 2.711, c = 4.276 Å), and is 7.2 Å thick, with its lowest 50% of atoms held. It has narrow (0001) terraces, between steps of both close-packed sorts. In rev-vdW-DF2's tests of this slab with Cl, CO and an adatom, a finer k-mesh than the energies' moved an energy of adsorption by up to 0.01 eV (0.6%), a wider cell (where the site was the same) by 0.01 eV (0.6%), and more held layers by 0.13 eV (7.0%), where the percentages are of those energies' mean size.", "method": "Plane-wave PAW DFT in our DFT code. rev-vdW-DF2 made the structures and vibrations, from starts that learned potentials proposed, and r²SCAN+rVV10, optB88-vdW and RPBE are single points on those structures. optB88-vdW is close kin to rev-vdW-DF2, so their agreement shows little, and RPBE has no dispersion, so it binds large fragments too weakly. A star marks what is adsorbed. Each fragment is alone in its cell on a clean face, where a film that grows is crowded and rough. Energies are electronic, with no zero-point energy unless they say so. The slab is Ru80, with its lowest 40 atoms held, in a cell of 1.35 nm² by 25 Å, with a dipole correction. Its k-mesh is 2×2 shifted for structures and 3×3 for energies, which are extrapolated from a Gaussian smearing of 0.2 eV. Each energy had a search for lower electronic states. rev-vdW-DF2's also tested for a magnet, and the other methods have spin only where it found one. Wavenumbers are with the slab held still, so by the reduced mass the stretch of a bond to one of its atoms is too low, by up to about half where that atom is much the lighter. Reactants and products are each at their lowest found, and apart, from runs that aren't among those timed here. Atoms count as bonded within 1.22 times the sum of their covalent radii plus 0.1 Å, and hollows of different stacking aren't told apart.", "search": "The learned potential PET-MAD began 18 scans and 40 guesses with the bonds half made, and refined the lowest, which it also tried at 24 other places. Another learned potential climbed from 32 copies of the lowest tops. DFT tried 2 of the lowest paths, and a lower one may exist. Moves between sites and conformers are taken to be faster than the step. One calculator jumped between all these structures, which is the likely cause of any warning on its trajectory's energy.", "known_errors": ["Against 15 barriers of small molecules on Ru, Rh, Ir and NiAl, derived from measurements (three are those of functionals that match molecular beams, one of them RPBE), the mean absolute error was 0.41 eV (46% of the mean size) in rev-vdW-DF2, 0.50 (55%) in r²SCAN+rVV10, 0.35 (39%) in optB88-vdW and 0.16 (18%) in RPBE. On average rev-vdW-DF2 put the 7 from the gas 0.56 eV (77%) too low, the 5 splittings on the surface 0.29 eV (31%) too low and the 3 recombinations 0.28 eV (22%) too high. In rev-vdW-DF2, 29 differences between them of over 0.2 eV (0.87 on average) were 58% off, and 86% had the right sign. So rev-vdW-DF2 missed our pass mark (0.2 eV and 25%, with differences under 50% off and 85% right in sign). RPBE met it. Trends between faces are barely tested. No measured case had a halogen, a precursor or a large ligand, or was on Mo or a silicide.", "A random 162 steps were searched again on PET-MAD alone, about three times as hard and from another seed. In rev-vdW-DF2 its top was over 0.1 eV lower (about 14% of a typical barrier) in 24, and that much higher in 11. Only 10 of the lower ones were converged saddles that lead to the products, and those were at most 0.5 eV lower.", "As a test of the program alone, VASP made r²SCAN+rVV10 single points on the same structures for 1099 steps of smaller fragments without spin. Its barriers differed from our DFT code's by a mean 0.004 eV (0.6% of their mean size), and by at most 0.03."], "outcome": "The top is a saddle that was converged on DFT's forces, with a negative curvature along its mode. DFT relaxations from its two sides gave the structures before and after it. Those could stop at 0.05 eV/Å, so either may be a shelf and no true minimum.", "top_above_the_reactants_eV": {"rev-vdW-DF2": 0.64, "r²SCAN+rVV10": 0.66, "optB88-vdW": 0.59, "RPBE": 0.5, "range": "0.16 eV, 27% of their mean size (0.07 eV without RPBE)"}, "reaction_energy_eV": {"rev-vdW-DF2": -0.2, "r²SCAN+rVV10": -0.25, "optB88-vdW": -0.24, "RPBE": -0.47, "range": "0.27 eV, 93% of their mean size (0.05 eV without RPBE)", "signs": "agree"}, "rates": {"about": "By transition-state theory, at kT/h over the highest in free energy of the top and the two sides, with no tunnelling, diffusion or count of equivalent paths. Where two fragments meet, a constant is per site, and is to be multiplied by both coverages. The adsorbate's atoms vibrate harmonically on a rigid slab, with imaginary modes and those under 50 cm⁻¹ raised to that, which understates the entropy of what is loosely bound.", "°C": [200, 300, 400], "forward": {"rev-vdW-DF2_zero_point_change_to_the_top_eV": 0.0, "rev-vdW-DF2_prefactor_over_the_top_at_300_°C_per_s": "2.3e+13", "log10_rate_constant_per_s": {"rev-vdW-DF2": [6.5, 7.8, 8.6], "r²SCAN+rVV10": [6.3, 7.6, 8.5], "optB88-vdW": [7.1, 8.2, 9.0], "RPBE": [8.1, 9.0, 9.7], "range": [1.8, 1.4, 1.2], "range_without_RPBE": [0.8, 0.6, 0.5]}}, "backward": {"rev-vdW-DF2_zero_point_change_to_the_top_eV": -0.01, "rev-vdW-DF2_prefactor_over_the_top_at_300_°C_per_s": "4.0e+12", "log10_rate_constant_per_s": {"rev-vdW-DF2": [3.7, 5.3, 6.4], "r²SCAN+rVV10": [3.1, 4.7, 5.9], "optB88-vdW": [3.9, 5.4, 6.5], "RPBE": [2.4, 4.2, 5.4], "range": [1.5, 1.2, 1.1], "range_without_RPBE": [0.8, 0.7, 0.6]}}}, "in_rev-vdW-DF2": {"apart": {"SiOC(CH3)(CHC(CH3)(O))*": "C to 1 Ru (×3); O to 1 Ru (×2); Si to 5 Ru", "acac*": "O to 1 Ru (×2); C to 1 Ru (×2)", "Si*": "Si to 5 Ru"}, "along_the_path": {"before": {"eV_against_the_top_on_the_structures_mesh": -0.34, "parting_O14–Si15_Å": 1.9, "bonded": "C to 1 Ru (×2); O to 1 Ru (×2); Si to 5 Ru"}, "top": {"eV_against_the_top_on_the_structures_mesh": 0.0, "parting_O14–Si15_Å": 2.93, "bonded": "C to 1 Ru (×3); O to 1 Ru (×2); Si to 5 Ru"}, "after": {"eV_against_the_top_on_the_structures_mesh": -0.24, "parting_O14–Si15_Å": 3.4, "bonded": "O to 1 Ru; C to 1 Ru (×2); O to 2 Ru; Si to 5 Ru"}}, "at_the_top": {"bonds_to_the_slab_Å": {"C5–Ru(s)": [2.54], "O6–Ru(s)": [1.99], "C7–Ru(s)": [2.23], "C9–Ru(s)": [2.41], "O14–Ru(s)": [2.14], "Si15–Ru(s)": [2.4, 2.41, 2.45, 2.46, 2.78]}, "own_bonds_Å": {"C1–C5": 1.5, "C5–O6": 1.32, "C5–C7": 1.43, "C7–C9": 1.43, "C9–C10": 1.51, "C9–O14": 1.33}, "bader_charge_e": -0.4, "bader_charges_e": {"C1": 0.01, "C5": 0.64, "O6": -1.05, "C7": -0.13, "C9": 0.6, "C10": 0.01, "O14": -1.06, "Si15": 0.4}, "work_function_eV": {"clean": 4.87, "with_it": 4.53}, "d_band_centre_of_the_bonded_atoms_when_clean_eV": -1.42, "largest_move_of_a_slab_atom_Å": 0.14, "wavenumbers_cm-1": "66i 44 73 96 133 172 197 208 228 257 270 275 295 339 350 391 453 501 571 608 814 854 869 957 983 989 998 1120 1210 1284 1310 1342 1346 1396 1404 1415 1424 1454 2898 2912 2950 2963 3023 3031 3070", "structure_Å": "C1 0.00 0.00 2.53; H2 -0.14 -0.46 3.52; H3 -0.28 1.06 2.58; H4 -0.67 -0.52 1.83; C5 1.43 -0.19 2.12; O6 1.78 -1.44 1.88; C7 2.36 0.88 2.29; H8 1.97 1.77 2.80; C9 3.74 0.91 1.94; C10 4.59 2.06 2.42; H11 5.15 1.73 3.31; H12 3.98 2.94 2.67; H13 5.34 2.35 1.66; O14 4.41 -0.16 1.51; Si15 7.09 0.18 0.39; Ru(s) 2.22 1.10 0.08; Ru(s) 2.58 -1.70 0.08; Ru(s) 4.53 -0.09 -0.62; Ru(s) 6.63 1.56 -1.52; Ru(s) 6.92 -1.25 -1.53; Ru(s) 8.90 1.77 -0.10; Ru(s) 9.20 -0.97 -0.10"}}, "run_times": ["a search for a fragment's poses with the learned potential PET-MAD (95 atoms): 803 s on 16 vCPUs (AMD EPYC).", "a search for a step's saddles with the learned potential PET-MAD (95 atoms): 653 s on 16 vCPUs (AMD EPYC).", "rev-vdW-DF2 search for a saddle and its ends in our DFT code, with the learned potential PET-MAD choosing the steps (95 atoms): 1,017 s on 16 vCPUs (AMD EPYC).", "rev-vdW-DF2 relaxation of a slab in our DFT code (80 atoms): 45 s on 16 vCPUs (AMD EPYC).", "rev-vdW-DF2 single point on a slab in our DFT code, with a search for lower electronic states, 3 runs (80 to 95 atoms): 31 to 2,164 s each on 16 vCPUs (AMD EPYC, Intel Xeon).", "r²SCAN+rVV10 single point on a slab in our DFT code, with a search for lower electronic states, 2 runs (80 to 95 atoms): 170 to 519 s each on 16 vCPUs (AMD EPYC, Intel Xeon).", "optB88-vdW single point on a slab in our DFT code, with a search for lower electronic states, 2 runs (80 to 95 atoms): 45 to 111 s each on 16 vCPUs (AMD EPYC, Intel Xeon).", "RPBE single point on a slab in our DFT code, with a search for lower electronic states, 2 runs (80 to 95 atoms): 39 to 90 s each on 16 vCPUs (AMD EPYC, Intel Xeon).", "searches for saddles and their ends with a learned potential, and not DFT (95 atoms): 47 s on one shared H100.", "rev-vdW-DF2 force constants of an adsorbate by finite differences in our DFT code, 3 runs (95 atoms): 860 to 1,224 s each on 16 vCPUs (AMD EPYC, Intel Xeon)."]}